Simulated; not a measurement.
{"formula": "AgHf2TeO8", "space_group": "Cmmm", "property": "refractive index and optical absorption", "method": {"name": "r²SCAN by independent particles, moved to HSE06's gap, without excitons, local fields, phonons or spin–orbit coupling", "program": "dft", "known_error": "We have no test on magnets, and in our tests on 54 other crystals with direct gaps over 1.2 eV, it missed the refractive index measured below the gap by 3% on average."}, "notes": ["The onsets share the error of HSE06's gap. We have no test on such magnets, and in our tests on 44 magnetic insulators of 3d metals HSE06 missed the measured gap by 0.7 eV on average.", "The remaining notes are on the crystal's structure and ground state.", "r²SCAN can choose the wrong magnetic order, or give one to a crystal that really has none."], "caution": "Some of these results are doubtful; see the notes after them.", "structure": {"cell": {"a": 6.658, "b": 6.714, "c": 6.624}, "sites": [["Ag", "2a", 0, 0, 0], ["Hf", "4l", 0, 0.5, 0.2456], ["Te", "2d", 0, 0, 0.5], ["O", "4g", 0.3137, 0, 0], ["O", "4h", 0.292, 0, 0.5], ["O", "8n", 0, 0.1966, 0.2912]], "relaxed_in": "r²SCAN", "starting_structure": "a calculated one from the Alexandria database"}, "values": {"refractive_index_at_long_wavelengths": 2.29, "electronic_permittivity": 5.24, "refractive_index_at_589_nm": 3.15, "refractive_index_at_589_nm_by_polarisation": {"along a": 4.4, "along b": 2.12, "along c": 2.41}, "birefringence_at_long_wavelengths": 0.622, "birefringence_at_589_nm": 2.283, "abbe_number": null, "onset_of_direct_absorption_at_1_per_μm_eV": 2.22, "onset_above_band_gap_eV": 0.13, "onset_of_direct_absorption_at_10_per_μm_eV": 2.26, "direct_absorption_at_589_nm_per_μm": 0, "efficiency_of_an_ideal_solar_cell_0.5_μm_thick_by_direct_absorption_percent": 16.0}, "ground_state": {"method": "r²SCAN", "program": "dft", "energy_above_hull_meV_per_atom": 36, "magnetic_order": "antiferromagnetic"}, "notes_on_the_results": {"notes": ["Every transition is moved up by 1.39 eV, which makes the least direct gap 2.13 eV, as in HSE06. The band gap in HSE06 is 2.09 eV, and without phonons nothing is absorbed between the two.", "The transition across r²SCAN's least direct gap is forbidden or nearly so: its Kane energy 2|p|²/m is under 0.01 eV. No transition at that point up to 3.0 eV higher has a mean Kane energy of 1 eV.", "Some polarisation reaches 1 per μm at 2.19 eV, and at 2.28 eV all of them do, a spread of 0.08 eV. By axis, it is first reached at 2.22 eV along a, 2.28 eV along b and 2.19 eV along c.", "Up to 9 eV, the mean ε₂, smoothed, has peaks of 13 at 2.4 eV, 1.1 at 3.8 eV, 1.6 at 4.8 eV and 4.8 at 8.3 eV.", "The mean index doesn't rise from 656 nm to 486, where it is 2.72 and 0.76, so it has no Abbe number.", "Sunlight (AM1.5G) offers 12.7 mA/cm² above the band gap of 2.09 eV, of which a film 500 nm thick on a mirror, with no reflection at its front, absorbs 9.7. With only the radiative loss of a perfect absorber with that gap, a film's efficiency would be 16.0%. That is as uncertain as the absorption near the edge.", "The shift exceeds the gap that it corrects, so the strength of the absorption near the edge is uncertain. Where that absorption is strong, the index is uncertain too, even at long wavelengths. In a magnet one shift for all transitions is crude, and those within an ion's own shell, which colour many such crystals, are missing. If p, d or f levels of Te form a band edge, spin–orbit coupling mixes them, which can brighten a weak or forbidden transition, though not one that parity forbids, and can shrink the spread between polarisations.", "The remaining notes are on the crystal's structure and ground state.", "Without a U, the gap in r²SCAN of a compound with moments on an open d shell can be several times too narrow."]}, "run_times": {"this_property": ["HSE06 single point with band energies (24 atoms, 30 k-points, bands at 9 k-points, spin-polarised): 2.0 min on 16 vCPUs (AMD EPYC).", "r²SCAN single point with independent-particle optics, 2 runs (24 atoms, 384 k-points, spin-polarised): 81 s (1 k-point for the optics, 51 empty bands) and 3.7 h (87 empty bands) on 16 vCPUs (AMD EPYC).", "Together these used 61 vCPU-hours."]}}